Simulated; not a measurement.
{"film": "amorphous In–Ga–Zn oxide (In:Ga:Zn = 3:2:1)", "defect": "an oxygen vacancy", "method": "Plane-wave PAW DFT in VASP 6.6.1, with the potentials In_d, Ga_d_GW, Zn, O and H, at 450 eV, in a periodic amorphous cell of about 72 metal atoms, made self-consistent at the one k-point (¼, ¼, ¼). Each run begins with a rough one in PBEsol, which in a charged cell gives a BRMIX warning, as it starts from neutral atoms. Every run is a single point at a structure that r²SCAN relaxed in our DFT code, in a cell that a learned potential had quenched. A defect's structure is a minimum from a search about one site. It needn't be the lowest there, nor its charge the stable one. The cell has one defect for about 100 O, and a uniform background cancels any charge. Its O are matched to the perfect film's by the least movement, which also names any vacant site, and a distance from the defect is from the nearest of that site and its H. r²SCAN and LAK are meta-GGAs, and HSE06 is a screened hybrid. A shift is a core electron's binding energy, as XPS sees it, less its element's mean in the perfect cell. An initial-state shift has no hole, and is that of the depth of r²SCAN's 1s level, for the metals too. A shift with the hole comes from the cost in total energy of taking an electron from one atom's O 1s, In 3d, Ga 2p or Zn 2p shell and out of the cell, while the valence electrons relax, without spin, and the atoms and the other core electrons are held. That cost less the 1s level's depth is set against its mean over eight O, or two atoms of that metal, drawn at random from the perfect cell, and the difference is added to the initial-state shift. A defect's cell is aligned with the perfect one on the levels of the half of the atoms that lie furthest from the defect. The atoms described are any hydroxyl's O, the nearest metal to any H on metal and, where electrons are trapped, the nearby metal or pair of metals whose spheres gain most s electrons in r²SCAN. Beside an H, those must also match the metals that hold the electrons in our DFT code. If that leaves no O or no metal, the most changed one is added, which is that within 4 Å whose 1s level the defect moves most, up or down. In, Ga and Zn count as bonded to O within 2.65, 2.35 and 2.5 Å, and to H within 2.45, 2.2 and 2.25, and H to O within 1.3.", "film's_making": "The film is modelled by 8 cubic, periodic and stoichiometric cells of 174 atoms, with no surface and no hydrogen of their own. A learned potential cooled each from a melt, at 10 K/ps from 1,900 to 700 K, at no pressure. r²SCAN relaxed the cells to zero pressure, though a cube keeps a shear stress of about 1 GPa, and aged them: it put a vacancy (neutral, and +2) or a proton at each O, or a hydride beside each metal atom, relaxed, undid that and relaxed again, and kept any form that was over 0.04 eV lower with no O–O or metal–metal bond. A wider search can still find lower ones. A sputtered or ALD film isn't made so, and its structure may differ.", "known_errors": "An initial-state shift can have the wrong sign beside a defect: in our first 450 or so defects, r²SCAN's hole added 0.4 to 1.0 eV at a hydroxyl, and took 0.3 to 1.0 eV from a metal with trapped electrons, 0.2 ± 0.1 from a hydride's metal and 0.1 ± 0.2 from an O beside a vacancy. Beside a charged defect that was alone, with no free carriers, the shifts would be roughly 0.2 eV higher for each positive charge and lower for each negative one, which can be 100% of them, and that isn't added. The few drawn atoms leave the zero of the shifts with a hole unsure by about 0.04 eV, or 8% of a shift of 0.5 eV. In five defects' cells, a cutoff of 600 eV or four k-points moved r²SCAN's shifts by at most 0.01 eV, or 2% of their mean size. Between gases, such shifts were within about 5% of those of PySCF with all electrons, though each metal had only two or three gases. No larger cell was tried, and no second code has repeated a film.", "lab_check": "Against hydroxyls' measured O 1s shifts in eight crystalline hydroxides and oxyhydroxides, r²SCAN's were 14% (0.16 eV) off on average, mostly too small, which passes our bar of 25%. LAK's and HSE06's were 12% off. In amorphous InGaZnO₄, ZnGa₂O₄ and ZnAl₂O₄, seven separations of O 1s from a metal's line, less the same in that metal's own oxide, were 92% (0.23 eV) off in r²SCAN, which misses that bar, though the sources themselves scatter by 0.1 to 0.3 eV. The shifts of metal–metal bonds in GaSe and InSe had the right sign and were 33% too small, but are too few for a test. No shift at a vacancy or a hydride was checked.", "series": "XPS shifts: oxygen vacancies in amorphous In–Ga–Zn oxide (In:Ga:Zn = 3:2:1)", "cell": {"name": "cell 7, site 76", "atoms_with_no_defect": "In36 Ga24 Zn12 O102", "side_Å": 13.07, "film's_density_g/cm³": 6.15}, "charge": "0", "metals_about_the_vacant_site_in_the_perfect_film": "In3", "atoms_within_4_Å_of_the_defect_or_described_below,_by_their_numbers_in_this_cell,_xyz_in_Å": "the vacant site: 0.00 0.00 0.00; In 31: 1.22 -1.38 -0.32; In 14: -1.14 -0.22 -1.55; O 81: 1.80 -0.42 1.52; O 88: -2.08 1.20 0.04; In 34: -0.37 2.47 0.13; O 83: -0.40 2.11 -2.07; O 93: 1.67 2.50 0.14; In 27: -1.90 0.61 2.28; O 132: -0.85 -3.09 0.25; O 147: -2.68 -1.65 -1.08; Ga 45: 1.05 -1.05 3.08; O 112: -0.24 0.19 3.46; In 25: 2.91 1.39 1.37; O 123: -0.92 2.53 2.26; O 171: 2.51 -1.59 -1.96; O 98: -0.72 -1.80 -3.06; O 97: -2.73 -1.31 2.28; O 106: 3.84 0.35 -0.20; O 131: 1.95 -3.36 0.38; O 154: -2.72 0.58 -2.82", "atoms": [{"line": "O 1s of atom 88", "is": "the most changed O within 4 Å", "neighbours_(and_how_many_O_each_metal_has)": "In at 2.13 Å (5 O), In at 2.29 Å (5 O), In at 2.32 Å (6 O), In at 2.33 Å (5 O)", "from_the_defect_Å": 2.4, "in_the_perfect_film": "In at 2.11 Å (5 O), In at 2.15 Å (6 O), In at 2.22 Å (6 O), In at 2.40 Å (6 O)", "moved_from_there_Å": 0.74, "initial-state_shift_in_r²SCAN_eV": 0.4, "of_which_the_change_from_the_perfect_film_eV": 0.62, "shift_with_the_hole_eV": {"r²SCAN": -0.1, "LAK": -0.12, "HSE06": -0.09}}, {"line": "In 3d of atom 31", "is": "a metal with a share of the trapped electrons", "neighbours": "O at 2.10, 2.16 and 2.22 Å; nearest metal In at 2.90 Å", "from_the_defect_Å": 1.87, "in_the_perfect_film": "O at 2.08, 2.10, 2.13, 2.14 and 2.37 Å; nearest metal Ga at 2.93 Å", "moved_from_there_Å": 0.63, "s_electrons_gained_in_r²SCAN": 0.13, "initial-state_shift_in_r²SCAN_eV": 0.5, "of_which_the_change_from_the_perfect_film_eV": 0.26, "shift_with_the_hole_eV": {"r²SCAN": -0.09, "LAK": -0.11, "HSE06": -0.12}}, {"line": "In 3d of atom 14", "is": "a metal with a share of the trapped electrons", "neighbours": "O at 2.16, 2.18, 2.22, 2.33 and 2.50 Å; nearest metal In at 2.90 Å", "from_the_defect_Å": 1.94, "in_the_perfect_film": "O at 2.08, 2.13, 2.14, 2.15, 2.39 and 2.40 Å; nearest metal In at 3.10 Å", "moved_from_there_Å": 0.17, "s_electrons_gained_in_r²SCAN": 0.09, "initial-state_shift_in_r²SCAN_eV": 0.24, "of_which_the_change_from_the_perfect_film_eV": 0.4, "shift_with_the_hole_eV": {"r²SCAN": -0.29, "LAK": -0.32, "HSE06": -0.34}}], "other_atoms_within_4_Å": {"columns": "the atom (and its neighbours), its distance from the defect in Å, its initial-state shift in r²SCAN, and the change in that from the perfect film, in eV", "rows": ["O 81 (In2Ga) 2.39 0.01 0.03", "In 34 (5 O, was 6 O) 2.50 -0.06 0.40", "O 83 (In4) 2.98 0.71 0.43", "O 93 (In2Zn) 3.01 0.11 0.33", "In 27 (6 O, was 5 O) 3.02 0.06 -0.13", "O 132 (In2Ga) 3.22 0.28 0.20", "O 147 (In4) 3.33 -0.10 0.11", "Ga 45 (4 O) 3.42 0.06 -0.01", "O 112 (In2Ga) 3.47 -0.33 -0.16", "In 25 (5 O) 3.50 -0.03 0.02", "O 123 (In3Ga) 3.52 0.01 -0.09", "O 171 (InGaZn) 3.56 -0.27 -0.17", "O 98 (In2Ga) 3.62 -0.14 -0.18", "O 97 (In3Ga) 3.80 -0.04 -0.05", "O 106 (In2Ga, was In3Ga) 3.86 -0.13 -0.40", "O 131 (In2Ga2) 3.90 0.28 -0.01", "O 154 (In3Ga) 3.96 0.07 0.18"]}, "initial-state_shifts_in_r²SCAN_of_the_cell's_101_O": {"mean_change_from_the_perfect_film_of_the_14_within_4_Å_eV": 0.06, "greatest_eV": {"here": 0.75, "at_the_same_sites_in_the_perfect_film": 0.68}, "number_over_+0.8_eV": {"here": 0, "at_the_same_sites_in_the_perfect_film": 0}}, "mean_seconds_for_one_hole_on_16_vCPUs,_with_the_last_two_starting_from_r²SCAN's_orbitals": {"the start in PBEsol": 266, "r²SCAN": 468, "LAK": 561, "HSE06": 2817}, "run_times": ["r²SCAN ground state, with core levels and field gradients, in VASP, 2 runs (173 to 174 atoms): 863 to 1,096 s each on 16 vCPUs (AMD EPYC, Intel Xeon).", "single points with a core hole in r²SCAN, then LAK, then HSE06, in VASP, 3 runs (173 atoms): 2,996 to 5,549 s each on 16 vCPUs (AMD EPYC, Intel Xeon).", "LAK ground state, with core levels and field gradients, in VASP (173 atoms): 1,084 s on 16 vCPUs (AMD EPYC).", "HSE06 ground state, with core levels and field gradients, in VASP (173 atoms): 5,172 s on 16 vCPUs (AMD EPYC)."]}